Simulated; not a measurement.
{"formula": "Eu2(CN2)Br2", "space_group": "C2/m", "property": "magnetic ordering temperature, exchange couplings and magnons", "method": {"name": "r²SCAN+U (U = 5.4 eV on Eu) linear response, with a classical Monte Carlo", "program": "The DFT code and UppASD 6.0.2", "known_error": "It gave 0.5 to 2.9 times the measured one, and came within a quarter for none."}, "notes": ["The spins are turned slightly, with all the electrons free to relax, and the energy is mapped on E = −Σ J e·e over pairs of unit vectors, so a positive J favours parallel spins.", "The Curie–Weiss temperature is much rougher than an ordering temperature, and can have the wrong sign where couplings compete.", "A coupling's neighbours are the number of such pairs that an atom of its first site has, on average.", "With the same couplings, quantum spins S would have mean-field and Curie–Weiss temperatures (S + 1)/S times as large as these classical ones.", "The model leaves out the spins' dipolar energy, which matters where they order at a few kelvin.", "With a U the couplings and magnons may still be too strong. Classical spins order too low, which can hide that in the temperature.", "The remaining notes are on the crystal's structure and ground state.", "r²SCAN can make the volume of a compound of divalent Eu 5% too small.", "r²SCAN puts europium's filled 4f states too high, so the real gap may be much wider than r²SCAN's.", "r²SCAN can choose the wrong magnetic order, or give one to a crystal that really has none."], "values": {"curie_temperature_K": 8.3, "mean_field_temperature_K": 11, "curie_weiss_temperature_K": 11, "model_keeps_the_order": true, "magnon_bandwidth_meV": 1.3, "spin_wave_stiffness_meV_Å2": 2.8, "exchange_stiffness_pJ_per_m": 0.1, "mean_spins_with_what_they_induce_μB": {"Eu": 7.0}, "chief_couplings": [{"pair": "Eu–Eu", "distance_Å": 3.94, "neighbours": 2, "J_meV": 0.61}, {"pair": "Eu–Eu", "distance_Å": 4.27, "neighbours": 2, "J_meV": 0.27}, {"pair": "Eu–Eu", "distance_Å": 5.09, "neighbours": 2, "J_meV": 0.09}, {"pair": "Eu–Eu", "distance_Å": 5.11, "neighbours": 1, "J_meV": -0.09}, {"pair": "Eu–Eu", "distance_Å": 5.19, "neighbours": 1, "J_meV": 0.1}, {"pair": "Eu–Eu", "distance_Å": 5.4, "neighbours": 4, "J_meV": 0.21}]}, "structure": {"cell": {"a": 9.911, "b": 4.274, "c": 7.445, "beta": 97.5}, "sites": [["Eu", "4i", 0.319, 0, 0.215], ["C", "2a", 0, 0, 0], ["N", "4i", 0.1146, 0, 0.9528], ["Br", "4i", 0.3718, 0, 0.6508]], "relaxed_in": "r²SCAN", "starting_structure": "a calculated one, made by putting other elements into a structure from the Materials Project or the Crystallography Open Database and relaxing it with the learned potential PET-OMat"}, "ground_state": {"method": "r²SCAN", "program": "dft", "energy_above_hull_meV_per_atom": 0, "magnetic_order": "ferromagnetic"}, "notes_on_the_results": {"notes": ["Europium's couplings are weak, so they can be sensitive to the PAW data, to the U, and to the orbitals on which that acts, which here are orthogonalised pseudo-atomic ones.", "In this calculation it is an insulator.", "All of one atom's couplings add up to: Eu +2.90 meV. The model fades them out between 7 and 14 Å, and each sum is of the faded ones, though the chief couplings are given whole.", "In the model this order is stable against every small turn, so no spiral, canting or other order lies lower.", "The magnons are from linear spin-wave theory without anisotropy. Their stiffness is the geometric mean of three principal values that run from 2.3 to 3.1 meV Å².", "The response is on a k-mesh of 162 points, with a smearing of 0.05 eV."]}, "run_times": {"this_property": ["r²SCAN+U single point (7 atoms, 98 k-points, spin-polarised, light settings): 16 s on 4 vCPUs (Intel Xeon).", "r²SCAN+U single point with exchange couplings (7 atoms, 162 k-points, spin-polarised): 4.4 min on 4 vCPUs (Intel Xeon).", "UppASD, classical Heisenberg Monte Carlo temperature scan with the model's ground state and spin waves (2 spins and 143 couplings per cell, supercells of some thousands of spins): 82 s on 2 vCPUs (AMD EPYC).", "Together these used 21 vCPU-minutes."]}}